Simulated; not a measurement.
{"formula": "Zn4B6O13", "space_group": "I-43m", "property": "pair of antisites", "of": {"defect": "B and Zn on each other's sites", "ends_as": "another defect, in which an exchanged atom lies far from the site that it was given", "charge": 0}, "method": {"name": "r²SCAN supercell, relaxed in a fixed cell", "program": "dft", "known_error": "It wasn't checked against measurement; in our tests larger cells changed it by up to 0.52 eV, and may change it by more where the two atoms aren't neighbours or leave their sites."}, "notes": ["Two nearby atoms of unlike elements, from among B and Zn, were exchanged in a supercell of 92 atoms that repeats every 10.6 Å, and all atoms were relaxed in the fixed cell.", "Only the neutral defect was calculated, though in a crystal with a gap a charged one may cost less.", "The remaining notes are on the crystal's structure and ground state.", "The gap in r²SCAN is typically 20 to 30% too narrow, by our tests."], "values": {"energy_to_exchange_two_nearby_atoms_eV": 3.36}, "structure": {"cell": {"a": 7.462}, "sites": [["Zn", "8c", 0.1527, 0.1527, 0.1527], ["B", "12d", 0.25, 0.5, 0], ["O", "2a", 0, 0, 0], ["O", "24g", 0.14, 0.14, 0.4151]], "relaxed_in": "r²SCAN", "starting_structure": "a measured one from the Crystallography Open Database"}, "ground_state": {"method": "r²SCAN", "program": "dft", "energy_above_hull_meV_per_atom": 0, "magnetic_order": "none"}, "notes_on_the_results": {"notes": ["The pair is B–Zn (2.92 Å), whose exchange takes 3.36 eV.", "The exchanged B ends 1.0 Å from the site that it was given, so the energy is that of what the swap turns into, and not of a plain pair of antisites. The distances that shorten by 0.4 Å or more, to under 3.6 Å, are 3 B–O from 1.96 to 1.38 Å, 1 B–Zn from 4.26 to 3.32 Å, 1 O–Zn from 3.66 to 3.13 Å, 1 B–Zn from 4.26 to 3.47 Å, 1 B–Zn from 4.26 to 3.60 Å, 3 O–O from 2.90 to 2.38 Å and 8 more, which may include new bonds. In all, 1 B and 1 O move by 0.6 to 1.0 Å.", "The crystal's gap in r²SCAN is 4.10 eV, and the swap leaves 6.0 electrons in it, about 0.4 eV above the valence band. Further filled levels lie up to about 0.2 eV above the valence band.", "A learned potential (PET-OMat) gave DFT its first guess, and found no other low minimum by pushing the atoms around this pair, leaving aside any in which it goes back."]}, "run_times": {"this_property": ["The learned potential PET-OMat, relaxations of a supercell with an antisite pair (92 atoms, 1 defect position): 54 s on 16 vCPUs (AMD EPYC).", "r²SCAN relaxation in a fixed cell, 2 runs (92 atoms, 2×2×2 k-mesh): 35 s (5 steps) and 38 s (6 steps) on 16 vCPUs (AMD EPYC).", "r²SCAN single point, 3 runs (92 atoms): from 36 s (2×2×2 k-mesh, spin-polarised) to 55 s (3×3×3 k-mesh) on 16 vCPUs (AMD EPYC), summing to 2.1 min.", "r²SCAN single point, 2 runs (23 atoms): 9 s (32 k-points) and 10 s (108 k-points) on 4 vCPUs (AMD EPYC).", "Together these used 69 vCPU-minutes.", "Its runs, timed or not, include those on the perfect crystal."]}}